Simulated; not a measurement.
{"formula": "W2Co3Rh3", "space_group": "P-6m2", "property": "orbital make-up of the electronic states", "method": {"name": "r²SCAN, with Löwdin's projections of the states", "program": "our DFT code", "known_error": "In our tests on 61 crystals, our DFT code and VASP agreed within 0.05 eV on a centre and 1 point on a share nine times in ten, but another choice of orbitals often changes a share by 10 to 60% of itself, and typically moves a centre by 0.1 eV, or by 0.3 for an early metal's d and 0.7 for a metal's p."}, "notes": ["Our DFT code projects the states on free atoms' orbitals, made orthogonal by Löwdin's method, and our own script averages over energy, so counts and shares are approximate.", "A shell's centre is the mean energy of the middle 80% of its filled states, over all its element's atoms, and its marks are the means around their 10% and 90% points. Its count includes its share of the bonds, so a formally empty shell has one too.", "Energies are from the Fermi level, and states are counted down to −12 eV, or −17 for W 5d. A shell may have gaps between its marks, so its centre is a mean and needn't be a level. Weight in a distant band can pull a mark far out, and the centre too.", "Densities of states are of both spins, and are converged to about 5%, except beside narrow peaks and in dips. Those at the Fermi level are averaged over about 0.1 eV, so beside a steep edge they take in its tail.", "The rest of the states lies in shells that aren't named, such as most elements' outer s, or in no orbital, as between the atoms. Most metals' empty p shells aren't projected on, so their neighbours' counts and shares take in part of that weight.", "These states are calculated without spin–orbit coupling, which would split W 5d.", "The remaining notes are on the crystal's structure and ground state.", "r²SCAN puts the magnetic metals Cr, Fe and Co too low in energy beside many of their compounds, so one that has been made can seem unstable, most of all where that element is among its competing phases.", "r²SCAN can give a metal moments that are too large, or that the real one lacks, and can choose the wrong order."], "caution": "The crystal's structure or ground state is in some doubt; see the notes after the results.", "values": {"filled_shells": {"W 5d": {"electrons_per_atom": 4.9, "centre_eV": -3.34, "lower_mark_eV": -5.8, "upper_mark_eV": -0.8}, "Co 3d": {"electrons_per_atom": 7.7, "centre_eV": -2.3, "lower_mark_eV": -4.5, "upper_mark_eV": -0.7}, "Rh 4d": {"electrons_per_atom": 8.2, "centre_eV": -3.54, "lower_mark_eV": -5.8, "upper_mark_eV": -1.1}}, "states_at_the_fermi_level_per_eV_per_atom": 0.56, "mean_states_per_eV_per_atom_in_ranges_from_the_fermi_level": {"−1.5 to 0 eV": 1.18, "−0.3 to 0 eV": 0.62, "0 to 0.3 eV": 0.47, "0 to 1.5 eV": 0.8}, "shares_at_the_fermi_level_percent": {"Co 3d": 44, "Rh 4d": 25, "W 5d": 17, "the rest": 14}, "states_at_the_fermi_level_per_eV_per_atom_of_its_element": {"W 5d": 0.39, "Co 3d": 0.65, "Rh 4d": 0.38}}, "structure": {"cell": {"a": 5.321, "c": 4.25}, "sites": [["W", "1a", 0, 0, 0], ["W", "1d", "1/3", "2/3", 0.5], ["Co", "3j", 0.4979, 0.5021, 0], ["Rh", "3k", 0.8307, 0.1693, 0.5]], "relaxed_in": "r²SCAN", "starting_structure": "a calculated one from the Open Quantum Materials Database"}, "ground_state": {"method": "r²SCAN", "program": "our DFT code", "energy_above_hull_meV_per_atom": 86, "magnetic_order": "antiferromagnetic", "kind_of_order_is_decided_in_this_method": false}, "notes_on_the_results": {"notes": ["Within 1.5 eV of the Fermi level the density of states, per eV and atom and averaged over about 0.1 eV, is highest (1.60) at −1.40 eV. Within 1.5 eV of the Fermi level it is lowest (0.42) at +0.25 eV.", "The remaining notes are on the crystal's structure and ground state.", "The magnetic order is undecided, since the lowest states are too close to rank with confidence.", "In its magnetic order, a distortion shifts atoms by up to 0.02 Å, which is averaged out in the structure that is given."]}, "run_times": {"this_property": ["Our DFT code, r²SCAN single point with density of states (16 atoms, 252 k-points, 1,456-point k-mesh for the density of states, spin-polarised): 4.5 min on 16 vCPUs (Intel Xeon)."]}}